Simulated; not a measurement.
{"formula": "Sc4GaC2Sb", "space_group": "P-6m2", "property": "Bader charges", "method": {"name": "r²SCAN, with Bader's analysis of the density", "program": "our DFT code", "known_error": "In our tests on over 100 crystals, our DFT code's and VASP's mean charges of an element differed by 0.01 e in the median, and by about 0.3 e at most, in perchlorates, where our DFT code's match a calculation with all the electrons."}, "notes": ["A Bader charge is not an oxidation state: in a salt it's usually smaller, and in an alloy it also counts how the atoms share the space.", "Our own script averages the atoms' charges, and gives any maximum of the density on a bond between two like atoms of a non-metal or metalloid to those atoms.", "Electrons between the atoms, as in an electride, count as an atom's unless the density has a maximum there.", "The values leave out spin–orbit coupling."], "structure": {"cell": {"a": 3.364, "c": 14.364}, "sites": [["Sc", "2g", 0, 0, 0.3307], ["Sc", "2h", "1/3", "2/3", 0.161], ["Ga", "1a", 0, 0, 0], ["C", "2i", "2/3", "1/3", 0.2504], ["Sb", "1d", "1/3", "2/3", 0.5]], "relaxed_in": "r²SCAN", "starting_structure": "a calculated one from the Open Quantum Materials Database"}, "values": {"mean_charges_e": {"Sc": 1.65, "Ga": -1.21, "C": -2.22, "Sb": -0.97}, "mean_basin_volumes_Å3": {"Sc": 10.8, "Ga": 30.1, "C": 18.0, "Sb": 31.6}}, "ground_state": {"method": "r²SCAN", "program": "our DFT code", "energy_above_hull_meV_per_atom": 33, "magnetic_order": "none"}, "run_times": {"this_property": ["Our DFT code, r²SCAN single point with Bader charges (8 atoms, 900 k-points): 21 s on 4 vCPUs (AMD EPYC)."]}}